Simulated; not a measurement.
{"formula": "KPbInBr6", "space_group": "P-31c", "property": "orbital make-up of the electronic states", "method": {"name": "r²SCAN+rVV10, with Löwdin's projections of the states", "program": "our DFT code", "known_error": "In our tests on 61 crystals, our DFT code and VASP agreed within 0.05 eV on a centre and 1 point on a share nine times in ten, but another choice of orbitals often changes a share by 10 to 60% of itself, and typically moves a centre by 0.1 eV, or by 0.3 for an early metal's d and 0.7 for a metal's p."}, "notes": ["Our DFT code projects the states on free atoms' orbitals, made orthogonal by Löwdin's method, and our own script averages over energy, so counts and shares are approximate.", "A shell's centre is the mean energy of the middle 80% of its filled states, over all its element's atoms, and its marks are the means around their 10% and 90% points. Its count includes its share of the bonds, so a formally empty shell has one too.", "Energies are from the valence-band top, and states are counted down to −17 eV. A shell may have gaps between its marks, so its centre is a mean and needn't be a level. Weight in a distant band can pull a mark far out, and the centre too.", "The shares of the highest filled and the lowest empty state are means over any states that are degenerate with them. Those within 0.3 eV can differ, since a flatter band nearby can outweigh that state.", "The rest of the states lies in shells that aren't named, such as most elements' outer s, or in no orbital, as between the atoms. Most metals' empty p shells aren't projected on, so their neighbours' counts and shares take in part of that weight.", "These states are calculated without spin–orbit coupling, which would split Br 4p, In 5p and Pb 6p.", "The remaining notes are on the crystal's structure and ground state.", "Without spin–orbit coupling, the gap in r²SCAN+rVV10 of a halide of Tl or Pb is typically about 10% too narrow."], "structure": {"cell": {"a": 7.445, "c": 13.288}, "sites": [["K", "2b", 0, 0, 0], ["Pb", "2c", "1/3", "2/3", 0.25], ["In", "2d", "2/3", "1/3", 0.25], ["Br", "12i", 0.0341, 0.3823, 0.6305]], "relaxed_in": "r²SCAN+rVV10", "starting_structure": "a calculated one from the Alexandria database"}, "values": {"filled_shells": {"K 3p": {"electrons_per_atom": 6.0, "centre_eV": -12.09, "lower_mark_eV": -12.2, "upper_mark_eV": -12.0}, "Pb 6s": {"electrons_per_atom": 2.0, "centre_eV": -6.07, "lower_mark_eV": -7.1, "upper_mark_eV": -0.1}, "Pb 6p": {"electrons_per_atom": 1.3, "centre_eV": null, "lower_mark_eV": null, "upper_mark_eV": -1.4}, "In 5s": {"electrons_per_atom": 0.9, "centre_eV": -5.7, "lower_mark_eV": -13.8, "upper_mark_eV": -4.8}, "In 5p": {"electrons_per_atom": 1.5, "centre_eV": null, "lower_mark_eV": null, "upper_mark_eV": -2.3}, "Br 4p": {"electrons_per_atom": 5.4, "centre_eV": -1.42, "lower_mark_eV": -3.2, "upper_mark_eV": -0.5}}, "shares_within_0.3_eV_of_the_valence_band_top_percent": {"Br 4p": 83, "Pb 6s": 16, "the rest": 1}, "shares_within_0.3_eV_of_the_conduction_band_bottom_percent": {"In 5s": 48, "Br 4p": 41, "Pb 6p": 1, "the rest": 10}, "shares_of_the_highest_filled_state_percent": {"Br 4p": 83, "Pb 6s": 16, "the rest": 1}, "shares_of_the_lowest_empty_state_percent": {"In 5s": 45, "Br 4p": 36, "Pb 6s": 1, "the rest": 18}}, "ground_state": {"method": "r²SCAN+rVV10", "program": "our DFT code", "energy_above_hull_meV_per_atom": 32, "magnetic_order": "none"}, "notes_on_the_results": {"notes": ["Part of Pb 6p lies far down, among the s bands, which pull its lower mark down to −13.3 eV, and can pull its centre too, which comes out at −3.27 eV, so neither is given as a value.", "Part of In 5p lies far down, among the s bands, which pull its lower mark down to −13.8 eV, and can pull its centre too, which comes out at −6.44 eV, so neither is given as a value.", "The highest energy at which K 3p holds most of the states is −12.02 eV, and the next band begins 5.10 eV above that."]}, "run_times": {"this_property": ["Our DFT code, r²SCAN+rVV10 single point with density of states (18 atoms, 48 k-points, 405-point k-mesh for the density of states): 17 s on 16 vCPUs (AMD EPYC)."]}}